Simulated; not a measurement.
{"formula": "Y2TaIr4Ge3", "space_group": "P-4m2", "property": "orbital make-up of the electronic states", "method": {"name": "r²SCAN, with Löwdin's projections of the states", "program": "our DFT code", "known_error": "In our tests on 61 crystals, our DFT code and VASP agreed within 0.05 eV on a centre and 1 point on a share nine times in ten, but another choice of orbitals often changes a share by 10 to 60% of itself, and typically moves a centre by 0.1 eV, or by 0.3 for an early metal's d and 0.7 for a metal's p."}, "notes": ["Our DFT code projects the states on free atoms' orbitals, made orthogonal by Löwdin's method, and our own script averages over energy, so counts and shares are approximate.", "A shell's centre is the mean energy of the middle 80% of its filled states, over all its element's atoms, and its marks are the means around their 10% and 90% points. Its count includes its share of the bonds, so a formally empty shell has one too.", "Energies are from the Fermi level, and states are counted down to −12 eV, or −17 for Y 4d, Ta 5d, Ge 4s and Ge 4p. A shell may have gaps between its marks, so its centre is a mean and needn't be a level. Weight in a distant band can pull a mark far out, and the centre too.", "Densities of states are of both spins, and are converged to about 5%, except beside narrow peaks and in dips. Those at the Fermi level are averaged over about 0.1 eV, so beside a steep edge they take in its tail.", "The rest of the states lies in shells that aren't named, such as most elements' outer s, or in no orbital, as between the atoms. Most metals' empty p shells aren't projected on, so their neighbours' counts and shares take in part of that weight.", "The d shell of Y is wide enough to take in part of the neighbours' states, so its weight in the filled states and at the Fermi level can be too high.", "These states are calculated without spin–orbit coupling, which would split Ir 5d and Ta 5d."], "structure": {"cell": {"a": 4.119, "c": 10.688}, "sites": [["Y", "2g", 0, 0.5, 0.2665], ["Ta", "1a", 0, 0, 0], ["Ir", "1c", 0.5, 0.5, 0.5], ["Ir", "1d", 0, 0, 0.5], ["Ir", "2g", 0, 0.5, 0.8582], ["Ge", "1b", 0.5, 0.5, 0], ["Ge", "2g", 0, 0.5, 0.6297]], "relaxed_in": "r²SCAN", "starting_structure": "a calculated one from the Alexandria database"}, "values": {"filled_shells": {"Y 4d": {"electrons_per_atom": 2.0, "centre_eV": -2.79, "lower_mark_eV": -7.6, "upper_mark_eV": -0.3}, "Ta 5d": {"electrons_per_atom": 3.9, "centre_eV": -3.16, "lower_mark_eV": -5.8, "upper_mark_eV": -0.5}, "Ir 5d": {"electrons_per_atom": 8.1, "centre_eV": -3.31, "lower_mark_eV": -5.4, "upper_mark_eV": -1.4}, "Ge 4s": {"electrons_per_atom": 1.3, "centre_eV": -9.88, "lower_mark_eV": -11.0, "upper_mark_eV": -4.6}, "Ge 4p": {"electrons_per_atom": 2.9, "centre_eV": -4.22, "lower_mark_eV": -6.4, "upper_mark_eV": -1.0}}, "states_at_the_fermi_level_per_eV_per_atom": 0.55, "mean_states_per_eV_per_atom_in_ranges_from_the_fermi_level": {"−1.5 to 0 eV": 0.53, "−0.3 to 0 eV": 0.47, "0 to 0.3 eV": 0.71, "0 to 1.5 eV": 0.41}, "shares_at_the_fermi_level_percent": {"Ir 5d": 26, "Y 4d": 24, "Ta 5d": 20, "Ge 4p": 17, "Ge 4s": 2, "the rest": 11}, "states_at_the_fermi_level_per_eV_per_atom_of_its_element": {"Y 4d": 0.65, "Ta 5d": 1.07, "Ir 5d": 0.36, "Ge 4s": 0.044, "Ge 4p": 0.31}}, "ground_state": {"method": "r²SCAN", "program": "our DFT code", "energy_above_hull_meV_per_atom": 59, "magnetic_order": "none"}, "notes_on_the_results": {"notes": ["Within 1.5 eV of the Fermi level the density of states, per eV and atom and averaged over about 0.1 eV, is highest (0.79) at +0.15 eV. Within 1.5 eV of the Fermi level it is lowest (0.11) at +1.20 eV."]}, "run_times": {"this_property": ["Our DFT code, r²SCAN single point with density of states (10 atoms, 324 k-points, 1,536-point k-mesh for the density of states): 39 s on 16 vCPUs (AMD EPYC)."]}}